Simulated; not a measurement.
{"formula": "GdAu2In", "space_group": "Fm-3m", "property": "plasma frequency and Fermi velocity", "method": {"name": "r²SCAN", "program": "The DFT code and BoltzTraP2 26.3.1", "known_error": "In our tests on 28 metals, its plasma frequencies missed the measured ones by 13% in the median and were mostly too high, most of all in the magnets Fe and FeSn, at 1.7 and 2.6 times the measured."}, "notes": ["BoltzTraP2 interpolated the bands from 826 irreducible k-points. The sums over the Fermi surface are at 300 K, without spin–orbit coupling, averaged over magnetic domains. The plasma frequency is Drude's, unscreened. All electrons are taken to have one mean free path λ, which isn't calculated. Correlations that make electrons heavier are left out.", "These are the figures of the magnetic order that is given, and can change much with that order.", "The remaining notes are on the crystal's structure and ground state.", "r²SCAN can choose the wrong magnetic order in a metal."], "caution": "The crystal's structure or ground state is in some doubt; see the notes after the results.", "structure": {"cell": {"a": 6.996}, "sites": [["Gd", "4a", 0, 0, 0], ["Au", "8c", 0.25, 0.25, 0.25], ["In", "4b", 0.5, 0.5, 0.5]], "relaxed_in": "r²SCAN", "starting_structure": "a measured one from the Crystallography Open Database"}, "values": {"plasma_frequency_eV": 5.71, "rms_fermi_velocity_1e5_m_per_s": 8.17, "resistivity_times_mean_free_path_1e-16_ohm_m2": 13.5}, "ground_state": {"method": "r²SCAN", "program": "dft", "energy_above_hull_meV_per_atom": 0, "magnetic_order": "antiferromagnetic", "kind_of_order_is_decided_in_this_method": false}, "notes_on_the_results": {"notes": ["On their own k-mesh, these sums have 0.40 states per eV and atom at the Fermi level.", "The remaining notes are on the crystal's structure and ground state.", "The magnetic order is undecided, since the lowest states are too close to rank with confidence."]}, "run_times": {"this_property": ["r²SCAN single point with band energies, 8 runs (8 atoms, 1,728 k-points, spin-polarised): from 20 s (bands at 58 k-points) to 53 s (bands at 413 k-points) on 16 vCPUs (AMD EPYC), summing to 5.0 min.", "BoltzTraP2, band interpolation and Boltzmann transport, 4 runs (8 atoms, 14 bands): from 15 s (132 irreducible k-points) to 32 s (396 irreducible k-points) on 4 vCPUs (AMD EPYC), summing to 92 s.", "Together these used 87 vCPU-minutes."]}}